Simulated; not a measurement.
{"formula": "CsCdMnCl6", "space_group": "C2", "property": "electric field gradients and quadrupole couplings", "method": {"name": "r²SCAN+U+rVV10 (U = 1.7 eV on Mn)", "program": "dft", "known_error": "In our tests on 74 crystals, none a known magnet or with a U, 83 quadrupole couplings lay typically 10% from the measured ones, but small ones can be far off, and in four salts with nearly degenerate d orbitals Fe's Mössbauer splittings were mostly 1.6 to 3 times too large."}, "notes": ["The gradients are for atoms at rest. Vzz is the tensor's principal value of largest size. A coupling is the size of eQVzz/h, for the isotope's tabulated quadrupole moment Q (Stone, IAEA, INDC(NDS)-0833, 2021). A site's number counts its element's sites in the structure's order.", "The gradients are those of the magnetic state, whose order, uneven filling of the orbitals or slight distortion can give a site a gradient or an asymmetry that the structure's symmetry forbids. Where it makes a site's atoms differ, the largest is given. An NQR line leaves out the hyperfine field of that order, which would split it.", "The remaining notes are on the crystal's structure and ground state.", "In our tests on five chlorides and bromides, the gap in r²SCAN with a U was up to 1.5 eV too narrow.", "r²SCAN+U+rVV10 can choose the wrong magnetic order, or give one to a crystal that really has none."], "caution": "The crystal's structure or ground state is in some doubt; see the notes after the results.", "values": {"sites": {"Cs": {"Vzz_1e21_V_per_m2": -6.78, "asymmetry": 0.09, "isotope": "133Cs", "quadrupole_coupling_size_MHz": 0.563, "highest_NQR_line_MHz": 0.12}, "Cd": {"Vzz_1e21_V_per_m2": -5.57, "asymmetry": 0.67}, "Mn": {"Vzz_1e21_V_per_m2": -2.82, "asymmetry": 0.1, "isotope": "55Mn", "quadrupole_coupling_size_MHz": 22.5, "highest_NQR_line_MHz": 6.74}, "Cl1": {"Vzz_1e21_V_per_m2": 14.4, "asymmetry": 0.49, "Vzz_axis": "towards a neighbouring Mn", "isotope": "35Cl", "quadrupole_coupling_size_MHz": 28.5, "highest_NQR_line_MHz": 14.8}, "Cl2": {"Vzz_1e21_V_per_m2": 13.4, "asymmetry": 0.75, "Vzz_axis": "towards a neighbouring Mn", "isotope": "35Cl", "quadrupole_coupling_size_MHz": 26.5, "highest_NQR_line_MHz": 14.5}, "Cl3": {"Vzz_1e21_V_per_m2": -7.59, "asymmetry": 0.64, "Vzz_axis": "at 88° to its shortest bond (to Cd)", "isotope": "35Cl", "quadrupole_coupling_size_MHz": 15.0, "highest_NQR_line_MHz": 7.99}}}, "structure": {"cell": {"a": 6.79, "b": 10.807, "c": 7.725, "beta": 93.79}, "sites": [["Cs", "2a", 0, 0, 0], ["Cd", "2b", 0, 0.6736, 0.5], ["Mn", "2b", 0, 0.3197, 0.5], ["Cl", "4c", 0.1398, 0.4735, 0.6746], ["Cl", "4c", 0.1709, 0.1732, 0.6709], ["Cl", "4c", 0.2098, 0.8061, 0.7089]], "relaxed_in": "r²SCAN+U+rVV10 (U = 1.7 eV on Mn)", "starting_structure": "a calculated one from the Alexandria database"}, "ground_state": {"method": "r²SCAN+U+rVV10", "program": "dft", "energy_above_hull_meV_per_atom": 59, "magnetic_order": "ferromagnetic", "kind_of_order_is_decided_in_this_method": false}, "notes_on_the_results": {"notes": ["By Löwdin's projections, Cl1's p orbital along the axis of Vzz holds 1.67 electrons, and the two across it 1.91 each on average; Cl2's p orbital along the axis of Vzz holds 1.69 electrons, and the two across it 1.91 each on average; Cl3's p orbital along the axis of Vzz holds 1.94 electrons, and the two across it 1.84 each on average. These counts move charge from anions to cations, so they compare only between sites with like neighbours, and to about 0.03 electron. In our tests such counts followed large changes of a gradient, but not always those of about 10%.", "The remaining notes are on the crystal's structure and ground state.", "The magnetic order is undecided, since the lowest states are too close to rank with confidence.", "The electrons with a U may settle in several states, and this is the lowest that a search found in this cell."]}, "run_times": {"this_property": ["r²SCAN+U+rVV10 single point with electric field gradients (9 atoms, 196 k-points, spin-polarised): 79 s on 16 vCPUs (Intel Xeon).", "r²SCAN+U+rVV10 single point (9 atoms, 196 k-points, spin-polarised): 70 s on 16 vCPUs (Intel Xeon).", "Together these used 40 vCPU-minutes."]}}